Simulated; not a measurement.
{"material": "HfRh₃ on 3C-SiC(110)", "family": "contacts to silicon carbide", "design": {"semiconductor": "3C-SiC", "face": "(110)", "contact": "HfRh3"}, "name": "HfRh₃ on 3C-SiC(110)", "semiconductor": "3C-SiC", "semiconductor_face": "(110)", "contact": "HfRh3", "contact_structure": "relaxed from COD 1537856", "contact_space_group": "Pm-3m", "spin": "none, so any magnetic order is left out", "terminating_element": null, "segregated_element": null, "method": "Periodic cells of alternating semiconductor and contact, each with two interfaces and its own orientation of the contact, which takes the strain. The learned potential PET-MAD chose each cell's endings and arrangement. Our DFT code then relaxed all but the semiconductor's middle in r²SCAN (PAW, 480 eV). A barrier joins r²SCAN's Fermi level to the bulk's HSE06 band edges through the electrostatic potential in that middle, with spin–orbit coupling in the valence edge. It and the interface energy are means of the cell's two interfaces. The interface energy is against the bulk semiconductor and the strained contact, whose strain energy is the learned potential's, at the chemical potentials given, which are in the middle of any range that is left free, and against the pure element for any added atoms. That with no reservoir has each cell at the potentials that favour it least, of those that the two crystals allow. A relaxation has settled once its forces are under 0.12 eV/Å and the next step promises under 0.03 eV, or once they are under 0.35 eV/Å and two steps have gained under 0.03 eV.", "check_against_measurements": {"summary": "This method failed its comparison with measurements on such contacts. Against 8 published barriers of cleanly laid or reacted contacts on bare 6H-SiC, it was 0.39 eV off (root mean square), and 0.18 eV too high on average. Seven more, on oxygen-covered 3C-SiC, were 0.71 eV too low. Over all 15, the difference between two contacts was 0.51 eV off, which is worse than the 0.41 eV of predicting none, and had the right sign in only 12 of 23 pairs that differ by 0.2 eV or more. Most compounds, and interface energies, are unchecked. The calculated gaps are 0.11 to 0.14 eV under the measured ones in Hara's thesis (Kyoto University). So these values are this method's, and aren't known to be a real contact's.", "properties": {}}, "notes": ["with one cell, the barrier is that of the arrangement found, and another search could give a different one", "every interface is clean and at 0 K; the search lets the outer 3 to 4 Å of each crystal mix, which for a reactive metal can take up most or all of the contact, as that may be only 11 Å thick", "the search is short and can miss the lowest arrangement, and the barriers have no image lowering or band bending", "the k-mesh is shifted to leave out the zone's centre, so states at a band's very edge aren't sampled; a negative barrier means that the Fermi level lies in the band, and its size is rough", "VASP supplied the band edges' small steps from the k-mesh to the true extrema, and the spin–orbit shift"], "electron_barrier_eV": 0.82, "hole_barrier_eV": 1.4, "hse06_band_gap_eV": 2.22, "interface_energy_J_per_m2": 1.55, "interface_energy_with_no_reservoir_J_per_m2": 1.84, "values_are": "means over the cells", "cells_without_a_result": 0, "barrier_standard_error_eV": 0.27, "barrier_standard_error_is": "from the 0.27 eV by which such a contact's cells usually scatter", "chemical_potentials_against_the_elements_eV": {"Si": -0.36, "C": -0.36, "Hf": -1.56, "Rh": -0.52}, "cells": [{"contact_face": "(110)", "contact_strains_percent": [-3.7, -3.7], "area_angstrom2": 40.2, "formula": "C37Hf10Rh30Si41", "electron_barrier_eV": 0.82, "hole_barrier_eV": 1.4, "interface_energy_J_per_m2": 1.55, "k_mesh": [6, 4, 1], "largest_force_eV_per_angstrom": 0.073, "relaxation_settled": true, "thickest_mixed_layer_angstrom": 0.0, "contact_atoms": 40, "contact_atoms_over_3.6_angstrom_from_the_semiconductors": 26, "structure_from_the_learned_potential": {"lattice_angstrom": [[3.079, 4.354, 0.0], [-6.157, 4.354, 0.0], [-1.197, -1.333, 35.292]], "species": ["Rh", "Rh", "Rh", "Rh", "Hf", "Rh", "Hf", "Rh", "Rh", "Rh", "Rh", "Rh", "Si", "Si", "Si", "C", "Si", "C", "Si", "Si", "C", "Si", "C", "Si", "Si", "C", "C", "C", "Si", "Si", "C", "Si", "C", "Si", "C", "Si", "C", "Si", "C", "Si", "C", "Si", "C", "Si", "C", "Si", "C", "Si", "C", "Si", "C", "Si", "C", "Si", "C", "Si", "C", "Si", "C", "Si", "C", "Si", "C", "Si", "C", "Si", "C", "Si", "C", "Si", "C", "Si", "C", "Si", "C", "Si", "C", "C", "Si", "C", "Si", "C", "Si", "C", "Si", "C", "Si", "Si", "C", "Rh", "Si", "Hf", "Hf", "Rh", "Rh", "Rh", "Rh", "Rh", "Rh", "Hf", "Rh", "Hf", "Rh", "Rh", "Rh", "Rh", "Hf", "Hf", "Rh", "Rh", "Rh", "Rh", "Rh", "Rh", "Hf", "Hf", "Rh", "Rh"], "cartesian_positions_angstrom": [[-1.166, 5.783, -14.597], [-2.703, 3.575, -14.556], [2.037, 3.5, -14.532], [0.471, 1.33, -14.502], [-0.336, 3.6, -13.369], [-1.914, 1.37, -13.25], [-3.376, 5.704, -13.012], [-4.919, 3.505, -12.86], [-2.361, 3.414, -11.724], [1.823, 3.703, -11.685], [0.311, 1.516, -11.633], [-1.314, 5.901, -10.803], [-1.918, 1.376, -10.623], [-0.217, 3.682, -10.369], [-2.584, 8.116, -10.205], [-4.67, 5.336, -9.94], [-3.038, 4.495, -9.89], [-0.026, 3.219, -8.516], [-1.484, 6.555, -8.485], [1.511, 2.133, -8.487], [-3.088, 7.554, -8.457], [-1.582, 2.182, -8.428], [-3.053, 3.347, -8.375], [-0.007, 4.335, -6.98], [-6.154, 4.338, -6.959], [-1.513, 5.449, -6.94], [1.53, 5.414, -6.932], [-4.631, 5.444, -6.909], [-3.075, 4.395, -6.872], [-1.53, 6.54, -5.39], [-3.07, 3.27, -5.369], [-4.625, 6.534, -5.387], [-3.08, 7.616, -5.395], [-1.541, 2.17, -5.391], [-0.007, 3.266, -5.407], [-3.079, 4.354, -3.848], [-1.539, 5.442, -3.848], [-6.157, 4.354, -3.848], [-4.618, 5.442, -3.848], [0.0, 4.354, -3.848], [-1.539, 1.088, -3.848], [-1.539, 6.531, -2.309], [-3.079, 3.265, -2.309], [-4.618, 6.531, -2.309], [-3.079, 7.619, -2.309], [-1.539, 2.177, -2.309], [0.0, 3.265, -2.309], [-3.079, 4.354, -0.77], [-1.539, 5.442, -0.77], [-6.157, 4.354, -0.77], [-4.618, 5.442, -0.77], [0.0, 4.354, -0.77], [-1.539, 1.088, -0.77], [-1.539, 6.531, 0.77], [-3.079, 3.265, 0.77], [-4.618, 6.531, 0.77], [-3.079, 7.619, 0.77], [-1.539, 2.177, 0.77], [0.0, 3.265, 0.77], [-3.079, 4.354, 2.309], [-1.539, 5.442, 2.309], [-6.157, 4.354, 2.309], [-4.618, 5.442, 2.309], [0.0, 4.354, 2.309], [-1.539, 1.088, 2.309], [-1.539, 6.531, 3.848], [-3.079, 3.265, 3.848], [-4.618, 6.531, 3.848], [-3.079, 7.619, 3.848], [-1.539, 2.177, 3.848], [0.0, 3.265, 3.848], [-3.086, 4.36, 5.375], [-1.539, 5.433, 5.384], [-6.161, 4.357, 5.388], [-4.622, 5.448, 5.409], [0.013, 4.353, 5.398], [-1.534, 1.096, 5.386], [-3.092, 3.238, 6.882], [-1.557, 6.528, 6.918], [-3.084, 7.617, 6.919], [-1.528, 2.191, 6.935], [0.022, 3.263, 6.96], [-4.614, 6.513, 6.999], [-1.564, 5.392, 8.391], [-3.086, 4.321, 8.384], [-1.54, 1.169, 8.459], [2.982, 4.357, 8.457], [0.039, 4.421, 8.463], [-4.608, 5.42, 8.564], [-3.873, 7.1, 10.131], [-1.839, 5.923, 10.195], [-1.548, 2.158, 10.554], [-4.635, 4.423, 10.76], [0.028, 4.273, 10.795], [-2.306, 4.4, 12.075], [-0.694, 6.565, 12.138], [2.279, 4.397, 12.181], [0.733, 2.185, 12.219], [-4.602, 4.364, 13.541], [-3.068, 6.552, 13.563], [-1.549, 2.219, 13.596], [-0.019, 4.389, 13.708], [-2.333, 4.394, 15.027], [0.785, 2.192, 15.018], [-0.786, 6.57, 15.027], [2.32, 4.377, 15.011], [-4.624, 4.384, 16.458], [-1.543, 2.21, 16.427], [-3.082, 6.563, 16.433], [-0.003, 4.384, 16.459], [-0.775, 6.563, 17.877], [2.308, 4.386, 17.865], [-2.318, 4.386, 17.877], [0.77, 2.205, 17.864], [-3.089, 6.581, 19.285], [0.01, 4.38, 19.302], [-4.639, 4.393, 19.31], [-1.529, 2.203, 19.281]]}, "structure_relaxed_in_r2scan": {"lattice_angstrom": [[3.079, 4.354, 0.0], [-6.157, 4.354, 0.0], [-1.185, -1.334, 35.285]], "species": ["Rh", "Rh", "Rh", "Rh", "Hf", "Rh", "Hf", "Rh", "Rh", "Rh", "Rh", "Rh", "Si", "Si", "Si", "C", "Si", "C", "Si", "Si", "C", "Si", "C", "Si", "Si", "C", "C", "C", "Si", "Si", "C", "Si", "C", "Si", "C", "Si", "C", "Si", "C", "Si", "C", "Si", "C", "Si", "C", "Si", "C", "Si", "C", "Si", "C", "Si", "C", "Si", "C", "Si", "C", "Si", "C", "Si", "C", "Si", "C", "Si", "C", "Si", "C", "Si", "C", "Si", "C", "Si", "C", "Si", "C", "Si", "C", "C", "Si", "C", "Si", "C", "Si", "C", "Si", "C", "Si", "Si", "C", "Rh", "Si", "Hf", "Hf", "Rh", "Rh", "Rh", "Rh", "Rh", "Rh", "Hf", "Rh", "Hf", "Rh", "Rh", "Rh", "Rh", "Hf", "Hf", "Rh", "Rh", "Rh", "Rh", "Rh", "Rh", "Hf", "Hf", "Rh", "Rh"], "cartesian_positions_angstrom": [[-1.184, 5.784, -14.578], [-2.72, 3.566, -14.537], [2.023, 3.49, -14.518], [0.444, 1.317, -14.484], [-0.347, 3.597, -13.378], [-1.953, 1.36, -13.236], [-3.42, 5.688, -13.025], [-4.927, 3.485, -12.818], [-2.358, 3.384, -11.711], [1.8, 3.686, -11.682], [0.283, 1.509, -11.586], [-1.315, 5.892, -10.827], [-1.938, 1.355, -10.591], [-0.226, 3.695, -10.366], [-2.542, 8.123, -10.241], [-4.636, 5.361, -9.946], [-3.031, 4.461, -9.884], [-0.019, 3.224, -8.518], [-1.486, 6.546, -8.49], [1.523, 2.155, -8.489], [-3.075, 7.577, -8.479], [-1.568, 2.172, -8.397], [-3.046, 3.329, -8.369], [-0.004, 4.338, -6.972], [-6.147, 4.347, -6.955], [-1.514, 5.45, -6.944], [1.535, 5.41, -6.913], [-4.622, 5.45, -6.919], [-3.072, 4.39, -6.871], [-1.529, 6.54, -5.391], [-3.07, 3.27, -5.368], [-4.622, 6.535, -5.388], [-3.075, 7.617, -5.4], [-1.538, 2.17, -5.382], [-0.005, 3.264, -5.407], [-3.079, 4.354, -3.848], [-1.539, 5.442, -3.848], [-6.157, 4.354, -3.848], [-4.618, 5.442, -3.848], [0.0, 4.354, -3.848], [-1.539, 1.088, -3.848], [-1.539, 6.531, -2.309], [-3.079, 3.265, -2.309], [-4.618, 6.531, -2.309], [-3.079, 7.619, -2.309], [-1.539, 2.177, -2.309], [0.0, 3.265, -2.309], [-3.079, 4.354, -0.77], [-1.539, 5.442, -0.77], [-6.157, 4.354, -0.77], [-4.618, 5.442, -0.77], [0.0, 4.354, -0.77], [-1.539, 1.088, -0.77], [-1.539, 6.531, 0.77], [-3.079, 3.265, 0.77], [-4.618, 6.531, 0.77], [-3.079, 7.619, 0.77], [-1.539, 2.177, 0.77], [0.0, 3.265, 0.77], [-3.079, 4.354, 2.309], [-1.539, 5.442, 2.309], [-6.157, 4.354, 2.309], [-4.618, 5.442, 2.309], [0.0, 4.354, 2.309], [-1.539, 1.088, 2.309], [-1.539, 6.531, 3.848], [-3.079, 3.265, 3.848], [-4.618, 6.531, 3.848], [-3.079, 7.619, 3.848], [-1.539, 2.177, 3.848], [0.0, 3.265, 3.848], [-3.086, 4.36, 5.374], [-1.539, 5.432, 5.384], [-6.156, 4.357, 5.384], [-4.618, 5.446, 5.409], [0.018, 4.357, 5.397], [-1.528, 1.098, 5.387], [-3.088, 3.235, 6.883], [-1.553, 6.531, 6.91], [-3.078, 7.619, 6.922], [-1.522, 2.204, 6.923], [0.031, 3.266, 6.959], [-4.608, 6.509, 6.995], [-1.548, 5.383, 8.396], [-3.074, 4.326, 8.376], [-1.538, 1.193, 8.457], [2.979, 4.372, 8.456], [0.057, 4.418, 8.463], [-4.598, 5.414, 8.57], [-3.888, 7.124, 10.121], [-1.865, 5.944, 10.167], [-1.56, 2.143, 10.55], [-4.627, 4.429, 10.73], [0.0, 4.265, 10.802], [-2.32, 4.405, 12.049], [-0.73, 6.557, 12.112], [2.277, 4.383, 12.17], [0.733, 2.197, 12.201], [-4.611, 4.362, 13.534], [-3.081, 6.55, 13.576], [-1.568, 2.215, 13.569], [-0.036, 4.384, 13.714], [-2.355, 4.387, 15.024], [0.772, 2.188, 15.014], [-0.797, 6.573, 15.034], [2.313, 4.38, 15.012], [-4.635, 4.383, 16.468], [-1.55, 2.21, 16.407], [-3.096, 6.564, 16.425], [-0.006, 4.384, 16.45], [-0.778, 6.562, 17.862], [2.298, 4.389, 17.863], [-2.322, 4.377, 17.866], [0.749, 2.204, 17.859], [-3.099, 6.568, 19.257], [0.001, 4.378, 19.306], [-4.645, 4.379, 19.316], [-1.543, 2.199, 19.26]]}}], "notes_on_the_results": {"notes": ["the search could add or remove atoms at the chemical potentials given, as if from a reservoir, and the interface energy includes what that gained; had the two crystals been their only source, with pure elements left over, the same cells would give 1.84 J/m², or less if those elements reacted in turn"]}, "run_times": ["structure search with the learned potential PET-MAD (118 atoms): 929 s on 16 vCPUs (AMD EPYC).", "r²SCAN relaxation in our DFT code (118 atoms): 96 s on 16 vCPUs (AMD EPYC).", "r²SCAN single point in our DFT code (118 atoms): 558 s on 16 vCPUs (Intel Xeon)."]}